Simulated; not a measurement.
{"formula": "NaSrFeF6", "space_group": "P2_12_12_1", "property": "magnetic ground state among collinear orders", "method": {"name": "r²SCAN+U (U = 2.5 eV on Fe)", "program": "dft", "known_error": "On oxides and halides with a U in our tests, it told rightly whether a magnet has a net moment or is an antiferromagnet in 158 of 184, missed measured ordered moments by 0.3 μB on average, and gave an order to 10 of 11 that really have none. Its competing phases and elements may have used any of our builds. Put on one zero, their energies agreed within 0.13 meV per atom in nine of ten, but about one magnetic run in fifty ended in another state."}, "notes": ["The moments are spins alone, and a site's is that within a sphere whose radius is about 0.4 of its atom's shortest bond.", "A label such as F1 counts that element's sites, in the structure's order.", "In our tests on five chlorides and bromides, the gap in r²SCAN with a U was up to 1.5 eV too narrow. We have tested no fluoride, whose gap may be several eV too narrow."], "caution": "Some of these results are doubtful; see the notes after them.", "values": {"magnetic_order": "ferromagnetic", "kind_of_order_is_decided_in_this_method": false, "net_moment_μB_per_formula_unit": 5.0, "magnetisation_T": 0.45, "site_moments_μB": {"Fe": 4.08, "F1": 0.09, "F2": 0.09, "F3": 0.09, "F4": 0.08, "F5": 0.09, "F6": 0.09}, "list_of_orders": [{"order": "spins opposed in half of the Fe–Fe pairs at 5.33 Å, all at 5.41 Å and none at 5.63 Å", "energy_meV_per_magnetic_atom": -0.1}, {"order": "spins opposed in half of the Fe–Fe pairs at 5.33 Å, all at 5.41 Å and half at 5.63 Å", "energy_meV_per_magnetic_atom": 0.0}, {"order": "spins opposed in none of the Fe–Fe pairs at 5.33 Å, all at 5.41 Å and half at 5.63 Å", "energy_meV_per_magnetic_atom": 0.0}, {"order": "spins opposed in all of the Fe–Fe pairs at 5.33 Å, all at 5.41 Å and half at 5.63 Å", "energy_meV_per_magnetic_atom": 0.0}, {"order": "parallel spins", "energy_meV_per_magnetic_atom": 0}]}, "structure": {"cell": {"a": 5.409, "b": 9.281, "c": 10.318}, "sites": [["Na", "4a", 0.0429, 0.1475, 0.0865], ["Sr", "4a", 0.005, 0.6863, 0.8206], ["Fe", "4a", 0.0424, 0.5016, 0.1249], ["F", "4a", 0.1415, 0.995, 0.5349], ["F", "4a", 0.1474, 0.8378, 0.3146], ["F", "4a", 0.2055, 0.1218, 0.2946], ["F", "4a", 0.2055, 0.6449, 0.5865], ["F", "4a", 0.2226, 0.6602, 0.0433], ["F", "4a", 0.2319, 0.5283, 0.2833]], "relaxed_in": "r²SCAN+U (U = 2.5 eV on Fe)", "starting_structure": "a measured one from the Crystallography Open Database"}, "ground_state": {"method": "r²SCAN+U", "program": "dft", "energy_above_hull_meV_per_atom": 1}, "notes_on_the_results": {"notes": ["By their coarse meshes of k-points, the list's energies can be several meV off.", "The lowest orders that were compared lie within 1 meV per magnetic atom of each other, so in this method the crystal would order only below about 10 K, if at all, unless other pairs of spins couple more strongly.", "The magnetic order is undecided, since the lowest states are too close to rank with confidence. One of them has opposed spins and no net moment, and the values are for another.", "This is the lowest state found from 13 collinear starts. The list's distances and energies, per Fe, are from rougher runs with fewer k-points, on the structure relaxed from parallel spins. The differences below zero are too small for those runs to tell, and the lowest had no final run. The gap depends on the order: in r²SCAN+U and on the same k-points, another state, with opposed spins and no net moment, has a gap that is 0.06 eV wider. The list leaves out further states, from 0.0 up."]}}